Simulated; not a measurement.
{"formula": "Rb2Li2NpSe4", "space_group": "C2/m", "property": "refractive index and optical absorption", "method": {"name": "r²SCAN+rVV10 by independent particles, moved to HSE06's gap, without excitons, local fields, phonons or spin–orbit coupling", "program": "dft", "known_error": "We have no test on magnets, and in our tests on 54 other crystals with direct gaps over 1.2 eV, it missed the refractive index measured below the gap by 3% on average."}, "notes": ["In a magnet one shift for all transitions is crude, and those within an ion's own shell, which colour many such crystals, are missing. With Np, spin–orbit coupling could lower the edge by anything from almost nothing to about 1.2 eV, and no value from this spectrum is corrected for that. If p, d or f levels of Np form a band edge, spin–orbit coupling mixes them, which can brighten a weak or forbidden transition, though not one that parity forbids, and can shrink the spread between polarisations. r²SCAN+rVV10 misplaces the f levels of Np, so the transitions from or to them are unreliable.", "Spin–orbit coupling, which is left out, splits a partly filled f shell, and may change the gap and this spectrum markedly.", "The onsets share the error of HSE06's gap. We have no test on such magnets, and in our tests on four magnetic dioxides of actinides HSE06 missed the measured gap by 0.3 eV on average.", "The remaining notes are on the crystal's structure and ground state.", "A partly filled 5f shell has several states in r²SCAN, and a calculation can end in one that is up to 0.1 eV per atom above the lowest, with another gap and another ranking of the magnetic orders.", "The ground state's moments on neptunium are the spins alone, without the orbital moments that spin–orbit coupling brings. The real moments on neptunium, and their order, may be quite different, or they may vanish.", "r²SCAN puts the filled 5f levels of neptunium too high and the empty ones too low, so the real gap may be much wider than r²SCAN's.", "With spin–orbit coupling a gap in r²SCAN+rVV10 is usually too narrow, so it needn't be nearer the real one than the gap without.", "r²SCAN+rVV10 can choose the wrong magnetic order, or give one to a crystal that really has none."], "structure": {"cell": {"a": 15.427, "b": 4.256, "c": 7.903, "beta": 109.72}, "sites": [["Rb", "4i", 0.1377, 0, 0.5631], ["Li", "4i", 0.318, 0, 0.0125], ["Np", "2a", 0, 0, 0], ["Se", "4i", 0.1931, 0, 0.1663], ["Se", "4i", 0.483, 0, 0.2301]], "relaxed_in": "r²SCAN+rVV10", "starting_structure": "a calculated one from the Alexandria database"}, "values": {"refractive_index_at_long_wavelengths": 2.2, "electronic_permittivity": 4.84, "refractive_index_at_589_nm": 2.36, "refractive_index_at_589_nm_by_polarisation": {"at 6° from c": 2.24, "at 4° from b": 2.41, "nearly perpendicular to the bc plane": 2.43}, "birefringence_at_long_wavelengths": 0.125, "birefringence_at_589_nm": 0.193, "abbe_number": null, "onset_of_direct_absorption_at_1_per_μm_eV": 2.44, "onset_above_band_gap_eV": 0.14, "onset_of_direct_absorption_at_10_per_μm_eV": 3.0, "direct_absorption_at_589_nm_per_μm": 0, "efficiency_of_an_ideal_solar_cell_0.5_μm_thick_by_direct_absorption_percent": 12.7}, "ground_state": {"method": "r²SCAN+rVV10", "program": "dft", "energy_above_hull_meV_per_atom": 0, "magnetic_order": "antiferromagnetic"}, "notes_on_the_results": {"notes": ["Every transition is moved up by 0.94 eV, which makes the least direct gap 2.33 eV, as in HSE06. The band gap in HSE06 is 2.30 eV, and without phonons nothing is absorbed between the two.", "The transition across r²SCAN+rVV10's least direct gap is forbidden or nearly so: its Kane energy 2|p|²/m is under 0.01 eV. The first transition at that point whose mean Kane energy is 1 eV or more lies 2.37 eV higher.", "Some polarisation reaches 1 per μm at 2.41 eV, and at 2.51 eV all of them do, a spread of 0.11 eV. The first polarisation lies at 22° from a and the last at 11° from b, 78° apart.", "Up to 9 eV, the mean ε₂, smoothed by 0.1 eV, has peaks of 3.9 at 4.3 eV and 6.3 at 7.8 eV.", "The mean index rises by 0.1887 from 656 to 486 nm, for an Abbe number of 7.2, which doesn't count, since the crystal absorbs at or near those wavelengths.", "Sunlight (AM1.5G) offers 8.9 mA/cm² above the band gap of 2.30 eV, of which a film 500 nm thick on a mirror, with no reflection at its front, absorbs 6.9. With only the radiative loss of a perfect absorber with that gap, a film's efficiency would be 12.7%."]}, "run_times": {"this_property": ["HSE06 single point with band energies, 2 runs (18 atoms, 18 k-points, bands at 8 k-points, spin-polarised): 21 min each on 16 vCPUs (Intel Xeon).", "PBEsol+U single point, 2 runs (18 atoms, 8 k-points, spin-polarised): 21 s to 3.3 min each on 4 vCPUs (Intel Xeon).", "PBEsol+U search for the lowest filling of the orbitals (18 atoms, 8 k-points, spin-polarised, light settings): 5.5 min on 4 vCPUs (Intel Xeon).", "r²SCAN+rVV10 single point with independent-particle optics, 2 runs (18 atoms, 100 k-points, spin-polarised): 2.6 min (1 k-point for the optics, 52 empty bands) and 57 min (112 empty bands, k·p interpolation between the k-points) on 16 vCPUs.", "Together these used 28 vCPU-hours."]}}